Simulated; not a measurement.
{"formula": "AuI", "space_group": "P4_2/ncm", "property": "the formation energy and the cohesive energy", "method": {"name": "the RPA on formation and cohesion, starting from the crystal as relaxed in r²SCAN+rVV10", "program": "VASP 6.6.1", "as_run": ["VASP calculated the energy by the RPA, with exact exchange, on r²SCAN's orbitals, for the structure that r²SCAN+rVV10 relaxed, and moved no atom."], "by_quantity": ["formation energy, cohesive energy: RPA"], "in_general": "Exact exchange plus correlation in the random-phase approximation (RPA), on r²SCAN's orbitals, for the relaxed crystal, its elements and most free atoms, without vibrations. It takes metals and magnets. In our tests it missed 41 measured formation enthalpies by 0.05 eV per atom on average, and r²SCAN by 0.07. Twelve light insulators' cohesive energies were 0.1 to 0.4 eV per atom below the measurements in Goldzak et al. (2022). VASP gives the exchange and correlation energies. In a second check, our DFT code repeats them for the crystal and most elements, but no free atom. Our own scripts combine and extrapolate runs with several cutoffs, k-meshes, boxes and frozen cores.", "caveats": ["The error is judged from the changes with the k-mesh and from tests against a second program. The cohesive energy's error also has an allowance for the free atoms, which is largest, and partly a guess, for an open d shell. Both errors leave out the RPA's own error.", "The RPA's orbitals, r²SCAN's and not PBEsol's, were chosen here partly because they matched measured energies and volumes slightly better, in tests that may have included this crystal."]}, "notes": ["VASP calculated the energy by the RPA, with exact exchange, on r²SCAN's orbitals, for the structure that r²SCAN+rVV10 relaxed, and moved no atom.", "The exact exchange has a correction for the frozen outer core of I, from separate runs with and without those shells in the valence.", "The error is judged from the changes with the k-mesh and from tests against a second program. The cohesive energy's error also has an allowance for the free atoms, which is largest, and partly a guess, for an open d shell. Both errors leave out the RPA's own error. Between two forms of one formula the elements cancel, which usually leaves an error of 0.01 to 0.025 eV per atom. The calculations went as far as 25 k-points for AuI, with reduced cutoffs on the finest mesh."], "structure": {"origin_choice": 2, "cell": {"a": 4.249, "c": 14.137}, "sites": [["Au", "4c", 0, 0, 0.5], ["I", "4e", 0.25, 0.25, 0.1528]], "relaxed_in": "r²SCAN+rVV10", "starting_structure": "a measured one from the Crystallography Open Database"}, "values": {"formation_energy_by_the_RPA_in_eV_per_atom": -0.04, "cohesive_energy_by_the_RPA_in_eV_per_atom": 2.27}, "notes_on_the_results": {"notes": ["Formation energy by the RPA: −0.04 ± 0.04 eV per atom, from fcc Au (space group Fm-3m) and solid I₂ (space group Cmce), whose energies were found beforehand. Solid Au and I are as r²SCAN+rVV10 relaxed them.", "r²SCAN+rVV10 itself gives a formation energy of −0.029 eV per atom.", "Cohesive energy by the RPA: 2.27 ± 0.07 eV per atom, from free atoms, without zero-point motion. For comparison, it gives 3.29 for fcc Au and 1.18 for solid I₂, in eV per atom.", "r²SCAN+rVV10 itself gives a cohesive energy of 2.66 eV per atom. On the same structure as the RPA, exact exchange alone gives 0.7 eV per atom. All of these leave out spin–orbit coupling, which lowers a free atom of I, whose shell is open. That alone would make a measured cohesive energy lower, by up to about 0.16 eV per atom."], "on_the_method": {"uncertainty_of_the_calculation": {"formation energy": "0.04 eV per atom", "cohesive energy": "0.07 eV per atom"}}}, "run_times": {"this_calculation": ["Choice of k-meshes: 1 s on 4 vCPUs (Intel Xeon).", "VASP, r²SCAN ground state, 5 runs (8 atoms): from 19 s (4 k-points) to 1.8 min (432 k-points) on 16 vCPUs, summing to 3.6 min.", "VASP, RPA@r²SCAN total energy with its ground state (8 atoms, 4 k-points, 400 eV cutoff, all bands, 267 eV response cutoff): 15 min on 32 vCPUs (AMD EPYC).", "VASP, EXX@r²SCAN energy with its ground state, 2 runs (8 atoms, 9 k-points): 70 to 88 s each on 16 vCPUs (AMD EPYC).", "VASP, RPA@r²SCAN total energy at reduced cutoffs with its ground state (8 atoms, 4 k-points, 320 eV cutoff, bands to 220 eV, 150 eV response cutoff): 4.3 min on 16 vCPUs (AMD EPYC).", "VASP, RPA@r²SCAN total energy at reduced cutoffs with its ground state, 2 runs (8 atoms, 320 eV cutoff, bands to 220 eV, 150 eV response cutoff): 6.2 min (9 k-points) and 25 min (25 k-points) on 32 vCPUs (Intel Xeon).", "Together these used 27 vCPU-hours."]}}